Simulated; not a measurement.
{"formula": "Nd2S3", "space_group": "Pnma", "property": "elastic stiffness", "method": {"name": "r²SCAN, from the stresses under strains of about 1% with the atoms relaxed, at 0 K", "program": "our DFT code", "known_error": "In our tests of r²SCAN on semiconductors and insulators without moments, the bulk modulus was typically 6% from the measured one (167 crystals), and the shear modulus 4%, mostly too high (57)."}, "notes": ["The constants are the independent ones, in Voigt's notation, with x along a and y in the plane of a and b.", "The first three moduli are a polycrystal's, as Hill's means of Reuss's and Voigt's bounds, and they give the sound speeds and the Debye temperature. The hydrostatic bulk modulus is a single crystal's, in the limit of zero pressure. The minimum conductivity is Cahill's estimate of what vibrations alone would carry in the same solid fully disordered, at high temperature, and isn't the crystal's.", "An elastically stable crystal can still have unstable vibrations.", "With 4f held in the core, any softening from those electrons' order or their response to a strain is left out. In our tests on 19 such crystals of trivalent lanthanides, eight of them elements, the bulk modulus was typically 4% from the measured one.", "The remaining notes are on the crystal's structure and ground state.", "Nd is calculated as trivalent, with its 4f electrons held in the core, so their moment and levels are left out. Its PAW file is pslibrary's, regenerated with an added f projector that was set by agreement with VASP."], "caution": "The crystal's structure or ground state is in some doubt; see the notes after the results.", "structure": {"cell": {"a": 7.514, "b": 4.055, "c": 15.687}, "sites": [["Nd", "4c", 0.1444, 0.25, 0.2041], ["Nd", "4c", 0.2648, 0.25, 0.956], ["S", "4c", 0.0098, 0.25, 0.3911], ["S", "4c", 0.1466, 0.25, 0.7811], ["S", "4c", 0.374, 0.25, 0.5673]], "relaxed_in": "r²SCAN", "starting_structure": "a calculated one from the Materials Project"}, "values": {"bulk_modulus_GPa": 80.0, "shear_modulus_GPa": 38.8, "young_modulus_GPa": 100, "poisson_ratio": 0.29, "elastically_stable": true, "elastic_constants_GPa": {"C11": 113, "C12": 56.2, "C13": 60.0, "C22": 152, "C23": 52.5, "C33": 121, "C44": 38.6, "C55": 41.2, "C66": 44.7}, "density_g_per_cm3": 5.35, "hydrostatic_bulk_modulus_GPa": 79.6, "bulk_modulus_bounds_GPa": [79.6, 80.3], "shear_modulus_bounds_GPa": [38.2, 39.4], "universal_anisotropy_index": 0.16, "bulk_over_shear_modulus": 2.06, "young_moduli_along_x_y_z_GPa": [76.2, 118, 85.0], "linear_compressibilities_along_x_y_z_per_TPa": [4.88, 3.25, 4.44], "longitudinal_sound_speed_km_per_s": 4.96, "transverse_sound_speed_km_per_s": 2.69, "mean_sound_speed_km_per_s": 3.01, "debye_temperature_K": 311, "minimum_lattice_thermal_conductivity_W_per_m_K": 0.69}, "measured": ["Measured: Debye temperature 387 K (α, calorimetric, Debye fit to data above 150 K).", "Measured: density 5.46 g/cm³ (orthorhombic, 298 K)."], "ground_state": {"method": "r²SCAN", "program": "our DFT code", "energy_above_hull_meV_per_atom": 0, "magnetic_order_without_4f_moments": "none"}, "notes_on_the_results": {"notes": ["The remaining notes are on the crystal's structure and ground state.", "Learned potentials relaxed some other structures of this formula and put them higher, and DFT didn't calculate them, so one may still be lower.", "At its size, the gap in r²SCAN is typically 20 to 40% too narrow, by our tests, and can be under half the real one."]}, "run_times": {"this_property": ["Our DFT code, r²SCAN relaxation in a fixed cell for the elastic constants, 7 runs (20 atoms, 40 k-points): from 17 s (3 steps) to 32 s (4 steps) on 16 vCPUs (AMD EPYC), summing to 2.8 min."]}}